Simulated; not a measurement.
{"formula": "TlRh(CO3)2", "space_group": "R-3", "property": "orbital make-up of the electronic states", "method": {"name": "r²SCAN, with Löwdin's projections of the states", "program": "our DFT code", "known_error": "In our tests on 61 crystals, our DFT code and VASP agreed within 0.05 eV on a centre and 1 point on a share nine times in ten, but another choice of orbitals often changes a share by 10 to 60% of itself, and typically moves a centre by 0.1 eV, or by 0.3 for an early metal's d and 0.7 for a metal's p."}, "notes": ["Our DFT code projects the states on free atoms' orbitals, made orthogonal by Löwdin's method, and our own script averages over energy, so counts and shares are approximate.", "A shell's centre is the mean energy of the middle 80% of its filled states, over all its element's atoms, and its marks are the means around their 10% and 90% points. Its count includes its share of the bonds, so a formally empty shell has one too.", "What a shell has below the lowest energy that is counted, as in the 2s bands of N, O and F, is left out, so its count can be short.", "Energies are from the valence-band top, and states are counted down to −12 eV, or −17 for Tl 6s. A shell may have gaps between its marks, so its centre is a mean and needn't be a level. Weight in a distant band can pull a mark far out, and the centre too.", "The shares of the highest filled and the lowest empty state are means over any states that are degenerate with them. Those within 0.3 eV can differ, since a flatter band nearby can outweigh that state.", "The rest of the states lies in shells that aren't named, such as most elements' outer s, or in no orbital, as between the atoms. Most metals' empty p shells aren't projected on, so their neighbours' counts and shares take in part of that weight.", "These states are calculated without spin–orbit coupling, which would split Tl 6p.", "The remaining notes are on the crystal's structure and ground state.", "In our tests on compounds of Rh, Ir, Pd, Pt or Au with oxygen or a halogen, the gap in r²SCAN was typically 30 to 50% narrower than HSE06's, which may itself be too wide."], "values": {"filled_shells": {"Tl 6s": {"electrons_per_atom": 1.9, "centre_eV": -3.37, "lower_mark_eV": -6.1, "upper_mark_eV": -1.5}, "Tl 6p": {"electrons_per_atom": 0.5, "centre_eV": -4.57, "lower_mark_eV": -8.8, "upper_mark_eV": -1.2}, "Rh 4d": {"electrons_per_atom": 7.3, "centre_eV": -1.94, "lower_mark_eV": -6.9, "upper_mark_eV": -0.3}, "C 2p": {"electrons_per_atom": 1.4, "centre_eV": -7.39, "lower_mark_eV": -8.3, "upper_mark_eV": -4.5}, "O 2p": {"electrons_per_atom": 4.7, "centre_eV": -4.67, "lower_mark_eV": -8.7, "upper_mark_eV": -1.6}}, "shares_within_0.3_eV_of_the_valence_band_top_percent": {"Rh 4d": 62, "O 2p": 33, "Tl 6s": 2, "Tl 6p": 1, "the rest": 1}, "shares_within_0.3_eV_of_the_conduction_band_bottom_percent": {"Rh 4d": 53, "O 2p": 30, "C 2p": 8, "Tl 6p": 1, "the rest": 8}, "shares_of_the_highest_filled_state_percent": {"Rh 4d": 57, "O 2p": 36, "Tl 6s": 5, "the rest": 1}, "shares_of_the_lowest_empty_state_percent": {"Rh 4d": 51, "O 2p": 31, "C 2p": 8, "Tl 6p": 2, "the rest": 8}}, "structure": {"cell": {"a": 4.753, "c": 19.753}, "sites": [["Tl", "3a", 0, 0, 0], ["Rh", "3b", 0, 0, 0.5], ["C", "6c", 0, 0, 0.2227], ["O", "18f", 0.0232, 0.2812, 0.225]], "relaxed_in": "r²SCAN", "starting_structure": "a calculated one from the Alexandria database"}, "ground_state": {"method": "r²SCAN", "program": "our DFT code", "energy_above_hull_meV_per_atom": 0, "magnetic_order": "none"}, "run_times": {"this_property": ["Our DFT code, r²SCAN single point with density of states (10 atoms, 6×6×6 k-mesh, 14×14×14 k-mesh for the density of states): 22 s on 16 vCPUs (Intel Xeon)."]}}